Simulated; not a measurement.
{"material": "MnSi on AlGaN₂(0001)", "family": "contacts to nitride semiconductors", "design": {"semiconductor": "AlGaN2", "face": "(0001)", "contact": "MnSi"}, "name": "MnSi on AlGaN₂(0001)", "semiconductor": "AlGaN2", "semiconductor_face": "(0001)", "contact": "MnSi", "contact_structure": "FeSi type", "contact_space_group": "P2_13", "spin": "collinear, started from parallel moments", "terminating_element": null, "segregated_element": null, "method": "Periodic cells of alternating semiconductor and contact, each with two interfaces and its own orientation of the contact, which takes the strain. The learned potential PET-MAD chose each cell's endings and arrangement. Our DFT code then relaxed all but the semiconductor's middle in r²SCAN (PAW, 480 eV). That build's own runs of the bulk crystals set its energies and levels against tables of the crystals' lattices, energies of formation and HSE06 band edges. Those tables and the comparison with measurements were made beforehand, with older builds of our DFT code. A barrier joins r²SCAN's Fermi level to the bulk's HSE06 band edges through the electrostatic potential in that middle, with spin–orbit coupling in the valence edge. It is the named face's, and the interface energy is the mean of that face's and the opposite one's. The interface energy is against the bulk semiconductor and the strained contact, whose strain energy is r²SCAN's, at the chemical potentials given, which are in the middle of any range that is left free, and against the pure element for any added atoms. What any stress in that crystal adds to their difference is taken out. The comparison with measurements doesn't test that strain energy. The interface energy with no reservoir has each cell at the potentials that favour it least, of those that the two crystals allow with the difference between the two mixed elements held as given. A relaxation has settled once its forces are under 0.12 eV/Å and the next step promises under 0.03 eV, or once they are under 0.35 eV/Å and two steps have gained under 0.03 eV.", "check_against_measurements": {"summary": "This method failed its comparison with measurements on such contacts. Against published electron barriers of 13 contacts on GaN and AlN, it was 1.16 eV off (root mean square), though studies of n-type and p-type layers differ by more than that among themselves. Within one study, the difference between two contacts was 1.00 eV off, which is worse than the 0.42 eV of predicting none. AlGaN₂, BN, most compounds and interface energies are unchecked. That comparison came before the search was made to favour stoichiometric faces, and a rerun of most of its cases was still worse than predicting none. The calculated gaps of GaN and AlN are 3.15 and 5.61 eV, against a measured 3.43 (Liu et al., MRS Proceedings) and 6.02 (Physical Review B 82, 075208, 2010). So these values are this method's, and aren't known to be a real contact's.", "properties": {}}, "notes": ["across this face the ordered alloy is a stack of pure planes, and each face is tried with only three of its four endings, so which parent compound's layer the contact meets, and a surplus of up to a plane, needn't be a preference", "on this polar face the barrier is rough, as the potential's slope in the semiconductor's middle is followed in a straight line to the face", "manganese's chemical potential is against its body-centred cubic crystal with parallel spins, and not the real α-Mn", "every interface is clean and at 0 K; the search lets the outer 3 to 4 Å of each crystal mix, which for a reactive metal can take up most or all of the contact, as that may be only 11 Å thick", "the search is short and can miss the lowest arrangement, and the barriers have no image lowering or band bending", "the k-mesh is shifted to leave out the zone's centre, so states at a band's very edge aren't sampled; a negative barrier means that the Fermi level lies in the band, and its size is rough", "VASP supplied the band edges' small steps from the k-mesh to the true extrema, and the spin–orbit shift", "the two mixed elements' chemical potentials differ as the energies of formation of AlN and GaN do, or as nearly as the contact allows", "in choosing the cells, any more or less N than a stoichiometric face has was priced at whichever end of the semiconductor's range of chemical potentials favours it least", "AlGaN₂ is an ordered crystal, which stands for the alloy with equal parts", "the search could add or remove outer atoms, so the element that meets the contact needn't be the one that usually ends this face"], "electron_barrier_eV": 1.89, "hole_barrier_eV": 2.29, "hse06_band_gap_eV": 4.18, "interface_energy_J_per_m2": 1.87, "interface_energy_with_no_reservoir_J_per_m2": 2.05, "values_are": "means over the cells", "cells_without_a_result": 0, "barrier_standard_error_eV": 0.22, "barrier_standard_error_is": "from these cells' scatter", "chemical_potentials_against_the_elements_eV": {"Al": -2.6, "Ga": -0.65, "N": -0.65, "Mn": -0.46, "Si": -0.46}, "cells": [{"contact_face": "(111)", "contact_strains_percent": [-2.4, -2.4], "area_angstrom2": 34.3, "formula": "Al16Ga20Mn16N37Si18", "electron_barrier_eV": 2.11, "hole_barrier_eV": 2.08, "interface_energy_J_per_m2": 1.73, "rough_electron_barrier_at_the_opposite_face_eV": 0.6, "k_mesh": [6, 6, 1], "largest_force_eV_per_angstrom": 0.102, "relaxation_settled": true, "thickest_mixed_layer_angstrom": 0.0, "contact_atoms": 34, "contact_atoms_over_3.6_angstrom_from_the_semiconductors": 21, "structure_from_the_learned_potential": {"lattice_angstrom": [[6.291, -0.0, 0.0], [-3.145, 5.448, 0.0], [-1.467, -0.804, 35.07]], "species": ["Mn", "Si", "Si", "Si", "Mn", "Mn", "Mn", "Mn", "Si", "Si", "Si", "N", "N", "N", "N", "Ga", "Ga", "Ga", "Ga", "N", "N", "N", "N", "Al", "Al", "Al", "Al", "N", "N", "N", "N", "Ga", "Ga", "Ga", "Ga", "N", "N", "N", "N", "Al", "Al", "Al", "Al", "N", "N", "N", "N", "Ga", "Ga", "Ga", "Ga", "N", "N", "N", "N", "Al", "Al", "Al", "Al", "N", "N", "N", "N", "Ga", "Ga", "Ga", "Ga", "N", "N", "N", "N", "Al", "Al", "Al", "Al", "N", "N", "N", "N", "Ga", "Ga", "Ga", "Ga", "N", "Si", "Si", "Si", "Mn", "Mn", "Mn", "Si", "Mn", "Si", "Si", "Si", "Mn", "Mn", "Mn", "Si", "Mn", "Si", "Si", "Si", "Mn", "Mn", "Mn", "Si"], "cartesian_positions_angstrom": [[3.031, 3.501, -15.101], [4.572, 1.834, -14.597], [0.465, 0.252, -14.579], [0.808, 2.98, -14.517], [2.356, 1.329, -13.798], [-1.112, 4.069, -13.709], [1.472, 5.13, -13.698], [4.215, 2.682, -12.471], [1.901, 3.032, -12.372], [3.335, 4.96, -12.338], [3.089, 0.003, -12.16], [1.546, 2.792, -10.599], [-3.076, 5.419, -10.589], [4.694, 2.681, -10.571], [-0.028, 5.444, -10.419], [-0.006, 1.813, -9.95], [3.114, 1.851, -9.836], [1.6, 4.571, -9.826], [-1.576, 4.459, -9.799], [0.005, 1.811, -7.965], [1.581, 4.549, -7.905], [3.133, 1.822, -7.906], [-1.572, 4.527, -7.882], [4.724, 2.709, -7.308], [1.561, 2.724, -7.311], [3.143, 0.003, -7.303], [0.007, 0.01, -7.304], [0.0, 0.005, -5.435], [-1.572, 2.718, -5.437], [3.145, 0.002, -5.434], [1.567, 2.726, -5.44], [1.573, 4.542, -4.748], [3.142, 1.818, -4.748], [-1.573, 4.538, -4.75], [-0.0, 1.817, -4.742], [1.573, 4.54, -2.798], [3.145, 1.816, -2.798], [-1.573, 4.54, -2.798], [0.0, 1.816, -2.798], [0.0, 0.0, -2.226], [-1.573, 2.724, -2.226], [3.145, -0.0, -2.226], [1.573, 2.724, -2.226], [0.0, 0.0, -0.334], [-1.573, 2.724, -0.334], [3.145, -0.0, -0.334], [1.573, 2.724, -0.334], [1.573, 4.54, 0.334], [3.145, 1.816, 0.334], [-1.573, 4.54, 0.334], [0.0, 1.816, 0.334], [1.573, 4.54, 2.3], [3.145, 1.816, 2.3], [-1.573, 4.54, 2.3], [0.0, 1.816, 2.3], [0.0, 0.0, 2.872], [-1.573, 2.724, 2.872], [3.145, -0.0, 2.872], [1.573, 2.724, 2.872], [-0.002, 0.002, 4.77], [-1.574, 2.724, 4.77], [3.146, 0.001, 4.77], [1.572, 2.725, 4.768], [1.573, 4.54, 5.427], [3.143, 1.818, 5.428], [-1.573, 4.541, 5.423], [0.0, 1.819, 5.427], [-1.572, 4.541, 7.39], [1.575, 4.538, 7.401], [3.142, 1.816, 7.401], [0.002, 1.82, 7.401], [0.004, 0.002, 7.952], [3.145, -0.002, 7.953], [-1.575, 2.728, 7.954], [1.573, 2.725, 7.972], [0.011, 0.012, 9.855], [0.001, 5.435, 9.856], [4.703, 2.732, 9.857], [1.571, 2.726, 9.904], [1.58, 4.555, 10.525], [-0.016, 1.817, 10.527], [3.153, 1.805, 10.527], [-1.574, 4.542, 10.521], [-1.574, 4.54, 12.488], [2.062, 4.769, 12.948], [3.094, 1.271, 12.952], [-0.448, 2.126, 12.953], [3.89, 3.287, 13.592], [0.896, 0.428, 13.599], [-0.08, 4.449, 13.597], [1.574, 2.726, 14.283], [4.712, 0.905, 14.731], [-1.006, 3.052, 15.447], [2.565, 0.324, 15.453], [3.136, 4.776, 15.449], [3.106, 2.628, 16.175], [0.722, 1.43, 16.169], [0.872, 4.087, 16.173], [4.712, 0.908, 17.01], [-1.584, 4.531, 17.317], [2.148, 1.252, 18.006], [2.549, 3.946, 18.021], [0.002, 2.932, 18.018], [-0.014, 0.804, 18.74], [0.697, 5.022, 18.719], [4.009, 2.307, 18.764], [-1.554, 4.527, 19.559]]}, "structure_relaxed_in_r2scan": {"lattice_angstrom": [[6.291, 0.0, 0.0], [-3.145, 5.448, 0.0], [-1.522, -1.012, 35.458]], "species": ["Mn", "Si", "Si", "Si", "Mn", "Mn", "Mn", "Mn", "Si", "Si", "Si", "N", "N", "N", "N", "Ga", "Ga", "Ga", "Ga", "N", "N", "N", "N", "Al", "Al", "Al", "Al", "N", "N", "N", "N", "Ga", "Ga", "Ga", "Ga", "N", "N", "N", "N", "Al", "Al", "Al", "Al", "N", "N", "N", "N", "Ga", "Ga", "Ga", "Ga", "N", "N", "N", "N", "Al", "Al", "Al", "Al", "N", "N", "N", "N", "Ga", "Ga", "Ga", "Ga", "N", "N", "N", "N", "Al", "Al", "Al", "Al", "N", "N", "N", "N", "Ga", "Ga", "Ga", "Ga", "N", "Si", "Si", "Si", "Mn", "Mn", "Mn", "Si", "Mn", "Si", "Si", "Si", "Mn", "Mn", "Mn", "Si", "Mn", "Si", "Si", "Si", "Mn", "Mn", "Mn", "Si"], "cartesian_positions_angstrom": [[3.09, 3.702, -15.324], [4.684, 2.066, -14.688], [0.481, 0.457, -14.626], [0.83, 3.177, -14.613], [2.389, 1.498, -13.953], [-1.054, 4.324, -13.888], [1.525, 5.326, -13.782], [4.262, 2.477, -12.383], [1.855, 3.075, -12.384], [3.377, 4.898, -12.401], [3.098, 0.096, -12.222], [1.53, 2.796, -10.588], [-3.064, 5.401, -10.599], [4.686, 2.674, -10.424], [-0.032, 5.468, -10.444], [-0.005, 1.793, -9.95], [3.096, 1.853, -9.813], [1.597, 4.591, -9.856], [-1.561, 4.47, -9.811], [0.015, 1.803, -7.942], [1.578, 4.552, -7.908], [3.117, 1.819, -7.871], [-1.569, 4.532, -7.868], [4.725, 2.706, -7.333], [1.556, 2.727, -7.311], [3.141, 0.002, -7.306], [0.01, 0.006, -7.312], [0.001, -0.0, -5.427], [-1.571, 2.716, -5.439], [3.146, -0.001, -5.423], [1.566, 2.729, -5.426], [1.573, 4.543, -4.751], [3.143, 1.818, -4.758], [-1.572, 4.533, -4.758], [-0.002, 1.815, -4.752], [1.573, 4.54, -2.798], [3.145, 1.816, -2.798], [-1.573, 4.54, -2.798], [0.0, 1.816, -2.798], [0.0, 0.0, -2.226], [-1.573, 2.724, -2.226], [3.145, 0.0, -2.226], [1.573, 2.724, -2.226], [0.0, 0.0, -0.334], [-1.573, 2.724, -0.334], [3.145, 0.0, -0.334], [1.573, 2.724, -0.334], [1.573, 4.54, 0.334], [3.145, 1.816, 0.334], [-1.573, 4.54, 0.334], [0.0, 1.816, 0.334], [1.573, 4.54, 2.3], [3.145, 1.816, 2.3], [-1.573, 4.54, 2.3], [0.0, 1.816, 2.3], [0.0, 0.0, 2.872], [-1.573, 2.724, 2.872], [3.145, 0.0, 2.872], [1.573, 2.724, 2.872], [-0.0, 0.002, 4.759], [-1.574, 2.722, 4.759], [3.147, -0.001, 4.759], [1.573, 2.724, 4.757], [1.575, 4.538, 5.432], [3.143, 1.815, 5.432], [-1.573, 4.54, 5.428], [0.001, 1.819, 5.432], [-1.572, 4.539, 7.378], [1.579, 4.537, 7.387], [3.14, 1.811, 7.387], [-0.001, 1.822, 7.387], [0.004, 0.006, 7.964], [3.149, -0.007, 7.964], [-1.58, 2.723, 7.964], [1.573, 2.723, 7.987], [0.016, 0.023, 9.845], [0.012, 5.422, 9.846], [4.69, 2.724, 9.847], [1.573, 2.723, 9.889], [1.595, 4.55, 10.56], [-0.019, 1.828, 10.562], [3.143, 1.791, 10.562], [-1.573, 4.539, 10.505], [-1.574, 4.538, 12.451], [2.046, 4.758, 12.992], [3.089, 1.289, 12.997], [-0.438, 2.123, 12.998], [3.906, 3.312, 13.615], [0.906, 0.404, 13.612], [-0.112, 4.452, 13.622], [1.564, 2.727, 14.289], [4.709, 0.907, 14.855], [-0.998, 3.085, 15.47], [2.536, 0.318, 15.468], [3.161, 4.765, 15.471], [3.103, 2.599, 16.259], [0.7, 1.453, 16.26], [0.899, 4.111, 16.275], [4.718, 0.906, 17.153], [-1.586, 4.538, 17.449], [2.186, 1.223, 18.152], [2.558, 3.961, 18.166], [-0.02, 2.935, 18.165], [-0.015, 0.799, 18.986], [0.74, 5.02, 18.94], [4.007, 2.292, 18.952], [-1.526, 4.495, 19.791]]}}, {"contact_face": "(111)", "contact_strains_percent": [-2.4, -2.4], "area_angstrom2": 34.3, "formula": "Al16Ga20Mn18N36Si18", "electron_barrier_eV": 1.67, "hole_barrier_eV": 2.51, "interface_energy_J_per_m2": 2.01, "rough_electron_barrier_at_the_opposite_face_eV": 0.74, "k_mesh": [6, 6, 1], "largest_force_eV_per_angstrom": 0.072, "relaxation_settled": true, "thickest_mixed_layer_angstrom": 0.0, "contact_atoms": 36, "contact_atoms_over_3.6_angstrom_from_the_semiconductors": 24, "structure_from_the_learned_potential": {"lattice_angstrom": [[6.291, 0.0, 0.0], [-3.145, 5.448, 0.0], [-0.066, -1.848, 35.161]], "species": ["Mn", "Si", "Si", "Si", "Mn", "Mn", "Mn", "Mn", "Mn", "Si", "Si", "Si", "N", "N", "N", "N", "Ga", "Ga", "Ga", "Ga", "N", "N", "N", "N", "Al", "Al", "Al", "Al", "N", "N", "N", "N", "Ga", "Ga", "Ga", "Ga", "N", "N", "N", "N", "Al", "Al", "Al", "Al", "N", "N", "N", "N", "Ga", "Ga", "Ga", "Ga", "N", "N", "N", "N", "Al", "Al", "Al", "Al", "N", "N", "N", "N", "Ga", "Ga", "Ga", "Ga", "N", "N", "N", "N", "Al", "Al", "Al", "Al", "N", "N", "N", "N", "Ga", "Ga", "Ga", "Ga", "Mn", "Si", "Si", "Si", "Mn", "Mn", "Mn", "Si", "Mn", "Si", "Si", "Si", "Mn", "Mn", "Mn", "Si", "Mn", "Si", "Si", "Si", "Mn", "Mn", "Mn", "Si"], "cartesian_positions_angstrom": [[-1.522, 4.591, -15.164], [0.07, 0.804, -14.769], [4.15, 2.409, -14.725], [0.71, 5.075, -14.716], [2.3, 1.288, -13.852], [0.03, 2.963, -13.774], [2.594, 4.013, -13.761], [4.87, 0.903, -13.024], [0.507, 0.112, -12.509], [-0.175, 5.094, -12.365], [-1.82, 3.208, -12.357], [1.571, 2.646, -12.221], [4.642, 2.766, -10.567], [0.053, 0.042, -10.559], [0.012, 5.358, -10.551], [1.587, 2.719, -10.482], [-0.054, 1.832, -9.891], [1.644, 4.57, -9.878], [3.155, 1.752, -9.868], [-1.593, 4.557, -9.785], [-0.015, 1.828, -7.936], [3.148, 1.797, -7.928], [1.587, 4.544, -7.927], [-1.573, 4.54, -7.87], [1.571, 2.723, -7.333], [6.287, 0.013, -7.302], [4.712, 2.718, -7.301], [0.013, 5.439, -7.299], [-0.002, 0.006, -5.431], [-1.578, 2.722, -5.431], [3.149, -0.001, -5.43], [1.572, 2.723, -5.451], [1.575, 4.538, -4.75], [3.141, 1.816, -4.75], [-1.574, 4.541, -4.751], [0.0, 1.821, -4.749], [1.573, 4.54, -2.798], [3.145, 1.816, -2.798], [-1.573, 4.54, -2.798], [0.0, 1.816, -2.798], [0.0, 0.0, -2.226], [-1.573, 2.724, -2.226], [3.145, 0.0, -2.226], [1.573, 2.724, -2.226], [0.0, 0.0, -0.334], [-1.573, 2.724, -0.334], [3.145, 0.0, -0.334], [1.573, 2.724, -0.334], [1.573, 4.54, 0.334], [3.145, 1.816, 0.334], [-1.573, 4.54, 0.334], [0.0, 1.816, 0.334], [1.573, 4.54, 2.3], [3.145, 1.816, 2.3], [-1.573, 4.54, 2.3], [0.0, 1.816, 2.3], [0.0, 0.0, 2.872], [-1.573, 2.724, 2.872], [3.145, 0.0, 2.872], [1.573, 2.724, 2.872], [-0.0, 0.001, 4.772], [-1.574, 2.725, 4.765], [3.143, 0.002, 4.772], [1.571, 2.724, 4.772], [1.572, 4.541, 5.422], [3.148, 1.82, 5.425], [-1.573, 4.537, 5.425], [-0.005, 1.819, 5.425], [1.573, 4.541, 7.393], [-0.01, 1.821, 7.4], [-1.572, 4.53, 7.4], [3.154, 1.823, 7.4], [3.143, 0.004, 7.939], [1.571, 2.721, 7.939], [0.004, 0.002, 7.94], [-1.573, 2.725, 7.994], [3.137, 0.013, 9.835], [1.565, 2.714, 9.834], [0.011, 0.004, 9.835], [-1.575, 2.726, 9.943], [1.571, 4.541, 10.489], [3.089, 1.803, 10.555], [-1.561, 4.599, 10.559], [0.038, 1.779, 10.559], [4.712, 2.729, 12.198], [3.079, 4.264, 12.838], [0.565, 3.372, 12.838], [4.191, 0.558, 12.843], [-0.965, 5.048, 13.551], [0.122, 1.036, 13.554], [2.392, 2.102, 13.559], [4.709, 2.728, 14.452], [1.564, 4.544, 14.725], [-2.572, 5.103, 15.41], [3.151, 0.684, 15.411], [0.966, 2.4, 15.413], [5.424, 1.311, 16.132], [3.121, 2.816, 16.134], [-0.711, 4.057, 16.131], [1.564, 4.544, 17.003], [1.564, 0.912, 17.314], [3.748, 1.494, 17.957], [-0.032, 2.52, 17.953], [-2.169, 4.177, 17.951], [2.273, 3.107, 18.703], [-0.024, 4.643, 18.704], [5.595, 0.436, 18.694], [1.55, 0.913, 19.578]]}, "structure_relaxed_in_r2scan": {"lattice_angstrom": [[6.291, 0.0, 0.0], [-3.145, 5.448, 0.0], [-0.036, -1.729, 35.702]], "species": ["Mn", "Si", "Si", "Si", "Mn", "Mn", "Mn", "Mn", "Mn", "Si", "Si", "Si", "N", "N", "N", "N", "Ga", "Ga", "Ga", "Ga", "N", "N", "N", "N", "Al", "Al", "Al", "Al", "N", "N", "N", "N", "Ga", "Ga", "Ga", "Ga", "N", "N", "N", "N", "Al", "Al", "Al", "Al", "N", "N", "N", "N", "Ga", "Ga", "Ga", "Ga", "N", "N", "N", "N", "Al", "Al", "Al", "Al", "N", "N", "N", "N", "Ga", "Ga", "Ga", "Ga", "N", "N", "N", "N", "Al", "Al", "Al", "Al", "N", "N", "N", "N", "Ga", "Ga", "Ga", "Ga", "Mn", "Si", "Si", "Si", "Mn", "Mn", "Mn", "Si", "Mn", "Si", "Si", "Si", "Mn", "Mn", "Mn", "Si", "Mn", "Si", "Si", "Si", "Mn", "Mn", "Mn", "Si"], "cartesian_positions_angstrom": [[-1.534, 4.481, -15.54], [0.077, 0.626, -14.81], [4.118, 2.347, -14.916], [0.658, 4.953, -14.883], [2.345, 1.201, -14.094], [0.018, 2.807, -13.862], [2.491, 3.875, -13.93], [4.681, 0.931, -13.046], [0.597, 0.184, -12.425], [-0.234, 5.029, -12.386], [-1.84, 3.236, -12.368], [1.585, 2.454, -12.262], [4.65, 2.783, -10.536], [0.02, 0.051, -10.48], [0.02, 5.36, -10.532], [1.602, 2.695, -10.498], [-0.05, 1.849, -9.885], [1.636, 4.541, -9.889], [3.168, 1.749, -9.862], [-1.599, 4.573, -9.785], [-0.012, 1.838, -7.908], [3.15, 1.799, -7.907], [1.585, 4.535, -7.909], [-1.573, 4.546, -7.849], [1.572, 2.723, -7.328], [6.284, 0.016, -7.316], [4.714, 2.725, -7.304], [0.015, 5.437, -7.306], [-0.002, 0.006, -5.425], [-1.578, 2.724, -5.418], [3.151, -0.002, -5.42], [1.576, 2.722, -5.433], [1.577, 4.538, -4.756], [3.144, 1.814, -4.754], [-1.574, 4.543, -4.759], [0.0, 1.82, -4.756], [1.573, 4.54, -2.798], [3.145, 1.816, -2.798], [-1.573, 4.54, -2.798], [0.0, 1.816, -2.798], [0.0, 0.0, -2.226], [-1.573, 2.724, -2.226], [3.145, 0.0, -2.226], [1.573, 2.724, -2.226], [0.0, 0.0, -0.334], [-1.573, 2.724, -0.334], [3.145, 0.0, -0.334], [1.573, 2.724, -0.334], [1.573, 4.54, 0.334], [3.145, 1.816, 0.334], [-1.573, 4.54, 0.334], [0.0, 1.816, 0.334], [1.573, 4.54, 2.3], [3.145, 1.816, 2.3], [-1.573, 4.54, 2.3], [0.0, 1.816, 2.3], [0.0, 0.0, 2.872], [-1.573, 2.724, 2.872], [3.145, 0.0, 2.872], [1.573, 2.724, 2.872], [0.001, 0.0, 4.763], [-1.573, 2.724, 4.757], [3.145, 0.0, 4.763], [1.572, 2.723, 4.763], [1.573, 4.54, 5.429], [3.149, 1.818, 5.43], [-1.572, 4.536, 5.43], [-0.004, 1.818, 5.43], [1.573, 4.54, 7.387], [-0.006, 1.819, 7.388], [-1.572, 4.533, 7.388], [3.152, 1.82, 7.388], [3.143, 0.002, 7.959], [1.572, 2.72, 7.959], [0.003, 0.001, 7.959], [-1.573, 2.724, 7.995], [3.137, 0.008, 9.84], [1.57, 2.713, 9.84], [0.011, 0.003, 9.84], [-1.573, 2.724, 9.905], [1.572, 4.54, 10.542], [3.102, 1.804, 10.575], [-1.562, 4.584, 10.575], [0.032, 1.785, 10.575], [4.719, 2.725, 12.239], [3.067, 4.289, 12.839], [0.608, 3.372, 12.839], [4.189, 0.512, 12.838], [-0.946, 4.969, 13.561], [0.056, 1.06, 13.562], [2.463, 2.145, 13.56], [4.719, 2.724, 14.531], [1.574, 4.54, 14.841], [-2.537, 5.112, 15.482], [3.136, 0.697, 15.479], [0.979, 2.366, 15.482], [5.408, 1.32, 16.336], [3.157, 2.831, 16.337], [-0.695, 4.026, 16.335], [1.584, 4.54, 17.19], [1.575, 0.911, 17.466], [3.751, 1.474, 18.204], [0.001, 2.506, 18.203], [-2.169, 4.19, 18.199], [2.274, 3.139, 19.024], [0.008, 4.643, 18.991], [5.592, 0.39, 19.019], [1.545, 0.905, 19.87]]}}], "notes_on_the_results": {"notes": ["the search could add or remove atoms at the chemical potentials given, as if from a reservoir, and the interface energy includes what that gained; had the two crystals been their only source, with pure elements left over or the alloy's proportions shifted, the same cells would give 2.05 J/m², or less if those elements reacted in turn", "the learned potential has no spin; in r²SCAN the moments were started parallel, and some may have turned over; no other start was tried, though another order may lie lower, and the real crystal may be antiferromagnetic or nonmagnetic"]}, "run_times": ["structure search with the learned potential PET-MAD, 2 runs (107 to 108 atoms): 515 to 529 s each on 16 vCPUs (AMD EPYC).", "r²SCAN relaxation in our DFT code (107 atoms): 4,517 s on 16 vCPUs (AMD EPYC).", "r²SCAN relaxation in our DFT code (108 atoms): 2,142 s on 16 vCPUs (AMD EPYC).", "r²SCAN single point in our DFT code (108 atoms): 224 s on 16 vCPUs (AMD EPYC).", "r²SCAN relaxation of a contact's cell in our DFT code (107 atoms): 300 s on 32 vCPUs (Intel Xeon).", "r²SCAN single point of a contact's cell in our DFT code (107 atoms): 226 s on 60 vCPUs (AMD EPYC).", "r²SCAN single point of the bulk semiconductor in our DFT code (4 atoms): 4 s on 16 vCPUs (AMD EPYC).", "r²SCAN single points of the bulk references in our DFT code, 3 runs (1 to 8 atoms): 5 to 9 s each on 8 vCPUs (AMD EPYC, Intel Xeon).", "r²SCAN single points of the bulk references in our DFT code, 4 runs (1 to 4 atoms): 4 to 7 s each on 16 vCPUs (AMD EPYC).", "r²SCAN relaxation of the bulk contact, strained and unstrained, in our DFT code, 2 runs (8 atoms): 123 to 128 s each on 4 vCPUs (AMD EPYC)."]}